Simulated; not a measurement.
{"formula": "La4IrSn2", "space_group": "C2/m", "property": "plasma frequency and Fermi velocity", "method": {"name": "r²SCAN", "program": "The DFT code and BoltzTraP2 26.3.1", "known_error": "In our tests on 28 metals, its plasma frequencies missed the measured ones by 13% in the median and were mostly too high, most of all in the magnets Fe and FeSn, at 1.7 and 2.6 times the measured."}, "notes": ["BoltzTraP2 interpolated the bands from 1960 irreducible k-points. The sums over the Fermi surface are at 300 K, without spin–orbit coupling. The plasma frequency is Drude's, unscreened. All electrons are taken to have one mean free path λ, which isn't calculated. Correlations that make electrons heavier are left out."], "structure": {"cell": {"a": 11.928, "b": 4.78, "c": 8.912, "beta": 120.32}, "sites": [["La", "4i", 0.0729, 0, 0.3451], ["La", "4i", 0.3252, 0, 0.9413], ["Ir", "2a", 0, 0, 0], ["Sn", "4i", 0.3622, 0, 0.3498]], "relaxed_in": "r²SCAN", "starting_structure": "a calculated one from the Alexandria database"}, "values": {"plasma_frequency_eV": 2.35, "rms_fermi_velocity_1e5_m_per_s": 2.58, "resistivity_times_mean_free_path_1e-16_ohm_m2": 24.8, "lowest_plasma_frequency_eV": 2.03, "highest_plasma_frequency_eV": 2.84, "resistivity_times_mean_free_path_along_best_axis_1e-16_ohm_m2": 17.9, "resistivity_times_mean_free_path_along_worst_axis_1e-16_ohm_m2": 30.7}, "ground_state": {"method": "r²SCAN", "program": "dft", "energy_above_hull_meV_per_atom": 38, "magnetic_order": "none"}, "notes_on_the_results": {"notes": ["The plasma frequency is 2.84 eV at 15° from the normal to the bc plane, 2.08 along b and 2.03 at 15° from c, with a root mean square of 2.35. On their own k-mesh, these sums have 0.99 states per eV and atom at the Fermi level.", "The resistivity times λ is 17.9 × 10⁻¹⁶ Ω m² at 13° from the normal to the bc plane, 30.6 along b and 30.7 at 13° from c, with a harmonic mean of 24.8."]}, "run_times": {"this_property": ["r²SCAN single point with band energies, 7 runs (7 atoms, 240 k-points): from 14 s (bands at 112 k-points) to 53 s (bands at 1,960 k-points) on 16 vCPUs (AMD EPYC), summing to 2.9 min.", "BoltzTraP2, band interpolation and Boltzmann transport, 4 runs (7 atoms, 5 bands): from 3 s (112 irreducible k-points) to 19 s (1,960 irreducible k-points) on 4 vCPUs (AMD EPYC), summing to 30 s.", "Together these used 49 vCPU-minutes."]}}